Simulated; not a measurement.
{"material": "monolayer WSe₂ on Ta₂Se", "family": "contacts to monolayer semiconductors", "design": {"channel": "WSe2", "contact": "Ta2Se", "face": null}, "system": "monolayer WSe₂ on Ta₂Se", "channel": "WSe₂", "contact": "Ta₂Se", "contact_structure": "tetragonal", "contact_face": "(001)", "method": "One unstrained sheet on a slab of the contact, relaxed in r²SCAN+rVV10 by our DFT code, with 0.1 eV of Gaussian smearing, from a structure that the learned potential PET-MAD had chosen and relaxed. The free sheet's HSE06 band edges, with spin–orbit shifts from r²SCAN in VASP, are placed by the electrostatic potential at the sheet's innermost atoms. The values are the cells' weighted mean.", "check_against_measurements": {"summary": "Against published spectra of 18 monolayers on clean conductors (such as those of Bruix et al.), hole barriers were 0.20 eV off (root mean square, and 0.64 at worst), and the change from one channel to another 0.13 eV off, while three monolayer transistors' electron barriers (Xing et al. and Liu et al.) were 0.16 to 0.63 eV under the calculated ones. The change from one contact to another is much less sure: in those spectra it was 0.23 eV off, no better than predicting no change (0.20), and in devices, mostly of thicker flakes that were calculated as one sheet, it was 0.34 eV off against 0.42, a gain that rests on one laboratory's series, with only 5 of 14 large calculated changes measured at half their size or more. One more measured contact gave no result, as its relaxation didn't settle. A later comparison, with one spectrum each of MoSSe, WSSe, PtTe₂, phosphorene, arsenene and PbI₂ (such as that of Sakano et al.), was worse: their hole barriers were 0.38 eV off (0.73 for phosphorene), and a change of channel 0.41 eV, against 0.73 for predicting none. Beyond those, only the dichalcogenides of Mo and W, PtSe₂, InSe and GaSe were compared. The other properties, the metallic compounds and most of the other contacts weren't.", "properties": {"electron barrier": {"bar": "missed, with an error of 0.23 eV in a change of contact in spectra, against 0.20 for predicting no change, though it met the bar in devices and, over all the spectra, for a change of channel", "least_change_taken_as_resolved": "0.45 eV"}, "hole barrier": {"bar": "missed, with an error of 0.23 eV in a change of contact in spectra, against 0.20 for predicting no change, though it met the bar in devices and, over all the spectra, for a change of channel", "least_change_taken_as_resolved": "0.45 eV"}}, "failed": {"a barrier's change between two contacts, against spectra": "an error in a change of 0.23 eV, against a bar of 0.40 and 0.20 for predicting no change, though it beat that against devices"}}, "limits": "This is an ideal, clean and static contact to an undoped sheet, unlike a metal that is evaporated straight onto one. The free sheet's edges are moved rigidly, which leaves out the contact's screening of the gap and the mixing of their states. Barriers read from transistors can be far lower. Only pure Fe, Co and Ni have spin, and no charge density wave is looked for, though a contact's free top layer can relax into one. The sheet can shift one thin slab's work function by up to about 0.3 eV.", "definitions": "The electron barrier is the sheet's conduction edge less the Fermi level, and the hole barrier the Fermi level less its valence edge. The spacing is between the two facing planes of atoms. The work of separation parts the two without letting either relax.", "free_sheet": {"structure": "2H", "lattice_A": [3.299, 3.299], "ionisation_energy_eV": 5.229, "electron_affinity_eV": 3.48}, "values": {"electron_barrier_eV": 0.425, "hole_barrier_eV": 1.324, "work_function_of_slab_underside_eV": 3.758, "vacuum_level_change_on_adding_sheet_eV": 0.159, "rigid_work_of_separation_J_per_m2": 0.354, "spacing_between_outer_planes_A": 3.352}, "cells": [{"contact_thickness": "1 layer", "contact_strains": [0.0179, -0.0205], "area_A2": 56.54, "weight": 1, "values": {"electron_barrier_eV": 0.425, "hole_barrier_eV": 1.324, "work_function_of_slab_underside_eV": 3.758, "vacuum_level_change_on_adding_sheet_eV": 0.159, "rigid_work_of_separation_J_per_m2": 0.354, "spacing_between_outer_planes_A": 3.352}, "largest_force_eV_per_A": 0.01, "structure_from_learned_potential": {"cell_A": [[3.299, 0.0, 0.0], [0.0, 17.141, 0.0], [0.0, 0.0, 27.965]], "symbols": ["W", "Se", "Se", "W", "Se", "Se", "W", "Se", "Se", "W", "Se", "Se", "W", "Se", "Se", "W", "Se", "Se", "Se", "Se", "Se", "Se", "Se", "Ta", "Ta", "Ta", "Ta", "Ta", "Ta", "Ta", "Ta", "Ta", "Ta", "Ta", "Ta", "Ta", "Ta", "Ta", "Ta", "Ta", "Ta", "Ta", "Ta", "Se", "Se", "Se", "Se", "Se"], "positions_A": [[2.89, 9.27, 19.245], [2.888, 11.158, 20.933], [2.889, 11.195, 17.609], [4.537, 12.129, 19.281], [4.539, 14.02, 20.965], [4.543, 14.041, 17.635], [2.889, 14.981, 19.304], [2.887, 16.891, 20.965], [2.887, 16.879, 17.643], [4.535, 17.84, 19.296], [4.538, 19.759, 20.938], [4.54, 19.725, 17.609], [2.888, 20.694, 19.261], [2.889, 22.611, 20.906], [2.892, 22.588, 17.582], [4.539, 23.555, 19.236], [4.54, 25.453, 20.905], [4.543, 25.466, 17.575], [-0.003, 13.717, 14.209], [0.003, 10.285, 14.199], [0.001, 6.86, 14.21], [-0.002, 3.435, 14.207], [0.007, 0.007, 14.183], [1.648, 15.424, 12.977], [1.648, 11.999, 12.982], [1.649, 8.569, 12.978], [1.647, 5.145, 12.983], [1.649, 1.721, 12.974], [-0.001, 13.711, 11.361], [-0.0, 10.282, 11.359], [-0.001, 6.857, 11.362], [-0.001, 3.429, 11.362], [0.0, 0.0, 11.353], [1.649, 15.427, 9.826], [1.649, 11.999, 9.826], [1.649, 8.57, 9.826], [1.649, 5.142, 9.826], [1.649, 1.714, 9.826], [0.0, 13.713, 8.214], [0.0, 10.284, 8.214], [0.0, 6.856, 8.214], [0.0, 3.428, 8.214], [0.0, 0.0, 8.214], [1.649, 15.427, 7.0], [1.649, 11.999, 7.0], [1.649, 8.57, 7.0], [1.649, 5.142, 7.0], [1.649, 1.714, 7.0]]}, "structure_after_dft": {"cell_A": [[3.299, 0.0, 0.0], [0.0, 17.141, 0.0], [0.0, 0.0, 27.965]], "symbols": ["W", "Se", "Se", "W", "Se", "Se", "W", "Se", "Se", "W", "Se", "Se", "W", "Se", "Se", "W", "Se", "Se", "Se", "Se", "Se", "Se", "Se", "Ta", "Ta", "Ta", "Ta", "Ta", "Ta", "Ta", "Ta", "Ta", "Ta", "Ta", "Ta", "Ta", "Ta", "Ta", "Ta", "Ta", "Ta", "Ta", "Ta", "Se", "Se", "Se", "Se", "Se"], "positions_A": [[2.891, 9.273, 19.208], [2.887, 11.15, 20.911], [2.885, 11.209, 17.584], [4.536, 12.132, 19.266], [4.541, 14.016, 20.958], [4.544, 14.051, 17.624], [2.892, 14.982, 19.3], [2.887, 16.896, 20.958], [2.884, 16.876, 17.634], [4.536, 17.84, 19.285], [4.54, 19.77, 20.914], [4.542, 19.714, 17.579], [2.892, 20.693, 19.23], [2.888, 22.618, 20.866], [2.887, 22.579, 17.537], [4.537, 23.555, 19.192], [4.54, 25.451, 20.864], [4.541, 25.471, 17.529], [-0.007, 13.708, 14.238], [0.004, 10.278, 14.225], [0.001, 6.857, 14.235], [-0.005, 3.438, 14.239], [0.008, 0.004, 14.211], [1.65, 15.422, 12.998], [1.648, 11.995, 13.005], [1.652, 8.565, 12.996], [1.647, 5.147, 13.009], [1.651, 1.727, 12.995], [-0.0, 13.711, 11.382], [0.0, 10.284, 11.379], [0.0, 6.856, 11.382], [-0.0, 3.432, 11.383], [0.001, 0.001, 11.377], [1.649, 15.427, 9.852], [1.649, 11.999, 9.852], [1.649, 8.57, 9.852], [1.649, 5.142, 9.852], [1.649, 1.714, 9.852], [0.0, 13.713, 8.234], [0.0, 10.284, 8.234], [0.0, 6.856, 8.234], [0.0, 3.428, 8.234], [0.0, 0.0, 8.234], [1.649, 15.427, 7.002], [1.649, 11.999, 7.002], [1.649, 8.57, 7.002], [1.649, 5.142, 7.002], [1.649, 1.714, 7.002]]}}], "run_times": ["starting structure from the learned potential PET-MAD (48 atoms): 29 s on 16 vCPUs (AMD EPYC).", "r²SCAN+rVV10 relaxation in our DFT code (48 atoms): 272 s on 16 vCPUs (AMD EPYC).", "r²SCAN+rVV10 single point in our DFT code (48 atoms): 177 s on 16 vCPUs (AMD EPYC).", "r²SCAN+rVV10 single points on the whole and its two parts in our DFT code (48 atoms): 243 s on 16 vCPUs (AMD EPYC)."]}